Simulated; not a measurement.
{"formula": "Cu2TeI4", "space_group": "I4/m", "property": "spin–orbit splittings at the band edges", "method": {"name": "r²SCAN with spin–orbit coupling", "program": "dft", "known_error": "In our tests on 11 semiconductors with no atom heavier than tellurium, r²SCAN's split-off energies were typically 5% under the measured ones (in Carrier and Wei, arXiv:cond-mat/0403409), while its gaps are usually too narrow, and its spin splittings have had only one test against measurement (Sakano et al., arXiv:1205.3005)."}, "notes": ["The bands, and so the gap, were made self-consistent with spin–orbit coupling, with no atom moved.", "The crystal has an inversion, which with time reversal keeps every level twofold, so no band's spins are split.", "Coordinates of k are in the reciprocal axes of the conventional cell.", "The remaining notes are on the crystal's structure and ground state.", "r²SCAN binds monovalent Cu in halides too weakly against divalent Cu and the metal, by 0.3 to 0.5 eV for each Cu atom in our tests against measurement. So it makes the real CuCl, CuBr and CuI unstable, and halides with less Cu too stable.", "r²SCAN+rVV10 puts Cu's and Ag's filled d levels too high, so such a compound's gap is typically 1 to 2 eV too narrow, and can close."], "values": {"r²SCAN_gap_without_the_coupling_eV": 1.24, "r²SCAN_gap_with_the_coupling_eV": 1.17, "valence_top_at": "near k = (0.02, 0.26, 0.01)", "conduction_bottom_at": "near k = (0.41, 0.18, 0)", "valence_spin_splitting_meV": 0, "valence_spin_splitting_coefficient_α_eV_Å": 0, "conduction_spin_splitting_meV": 0, "conduction_spin_splitting_coefficient_α_eV_Å": 0}, "structure": {"cell": {"a": 8.025, "c": 6.927}, "sites": [["Cu", "4d", 0, 0.5, 0.25], ["Te", "2a", 0, 0, 0], ["I", "8h", 0.1746, 0.3323, 0]], "relaxed_in": "r²SCAN+rVV10", "starting_structure": "a calculated one from the Alexandria database"}, "ground_state": {"method": "r²SCAN+rVV10", "program": "dft", "energy_above_hull_meV_per_atom": 57, "magnetic_order": "none"}, "notes_on_the_results": {"notes": ["Without the coupling, neither edge is a threefold level that lies clear of the other bands, so no split-off energy is given."]}, "run_times": {"this_property": ["r²SCAN single point, 2 runs (7 atoms): 11 s (45 k-points) and 22 s (192 k-points) on 4 vCPUs (Intel Xeon).", "r²SCAN single point with band energies, 3 runs (7 atoms, 45 k-points): from 12 s (bands at 28 k-points) to 16 s (bands at 42 k-points) on 4 vCPUs (Intel Xeon), summing to 42 s.", "r²SCAN+SOC single point with band energies (7 atoms, 45 k-points, with a search for the band edges over many further k-points): 19 s on 16 vCPUs (Intel Xeon).", "Together these used 10 vCPU-minutes."]}}